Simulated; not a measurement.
{"formula": "TaTe4", "space_group": "P4/ncc", "property": "surface energy and work function", "of": {"face": "(1 0 0)", "termination": "2 Te, with Te at 0.25 Å beneath it as cut"}, "method": {"name": "r²SCAN+rVV10 on a slab", "program": "dft", "known_error": "In our r²SCAN tests, work functions were 0.2 eV too low on average and up to 0.7 (37 faces of 16 crystals), and five elements' mean surface energies within 21% of measurement; compounds' are untested."}, "notes": ["The surface stress is rough: in our test on one face of a metal, it went from 0.8 to 1.9 N/m with the mesh and the thickness.", "The cut parts a slightly buckled plane of atoms, and a face that ends in the whole plane can have very different values.", "The cut breaks 6.3 Te–Te (2.93 to 2.98 Å) bonds per nm², for the two new faces together.", "The slab is bare and stoichiometric. A learned potential (PET-OMat) chose its cut and starting positions, from which r²SCAN+rVV10 relaxed it. A reconstruction may have been missed, and no other thickness was tried.", "The values leave out spin–orbit coupling."], "caution": "Some of these results are doubtful; see the notes after them.", "structure": {"origin_choice": 2, "cell": {"a": 9.272, "c": 20.661}, "sites": [["Ta", "4c", 0.25, 0.25, 0.0684], ["Ta", "4c", 0.25, 0.25, 0.2642], ["Ta", "4c", 0.25, 0.25, 0.4152], ["Te", "16g", 0.0062, 0.1652, 0.3354], ["Te", "16g", 0.0112, 0.1572, 0.9967], ["Te", "16g", 0.0355, 0.1533, 0.6662]], "relaxed_in": "r²SCAN+rVV10", "starting_structure": "a calculated one from the Materials Project", "slab": {"atoms": 120, "thickness_A": 18.5, "surface_cell": {"a": 9.27, "b": 20.66, "gamma": 90.0}}}, "values": {"surface_energy_J_per_m2": 0.35, "work_function_eV": 3.9, "tensile_surface_stress_averaged_over_directions_N_per_m": -0.1, "outer_atoms_move_out_from_slab_middle_A": {"Te": -0.08}}, "ground_state": {"method": "r²SCAN+rVV10", "program": "dft", "energy_above_hull_meV_per_atom": 0, "magnetic_order": "none"}, "notes_on_the_results": {"notes": ["The atoms of so soft a crystal can stay where the learned potential left them, with forces under the limit, so the outer atoms' moves are unsure."]}, "run_times": {"this_property": ["The learned potential PET-OMat, first guess at the structure, which DFT may not use (60 atoms): 13 s on 4 vCPUs (AMD EPYC).", "The learned potential PET-OMat, screening and relaxations of candidate slabs, 6 runs: from 10 s (at most 112 atoms) to 7.0 min (at most 129 atoms, 7 faces) on 16 vCPUs (AMD EPYC), summing to 14 min.", "r²SCAN+rVV10 relaxation in a fixed cell, 4 runs (120 atoms, cell with vacuum): from 4.0 min (6 k-points, 7 steps) to 8.3 min (8 k-points, 8 steps) on 16 vCPUs (AMD EPYC), summing to 24 min.", "r²SCAN+rVV10 single point, 7 runs: from 53 s (60 atoms, 150 k-points) to 6.3 min (120 atoms, 18 k-points, cell with vacuum) on 16 vCPUs (AMD EPYC), summing to 23 min.", "Together these used 16 vCPU-hours.", "These runs were for 4 cuts of its faces together."]}}